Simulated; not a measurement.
{"formula": "PdN2", "space_group": "Pa-3", "property": "relaxed structure and formation energy", "method": {"name": "r²SCAN", "program": "dft", "known_error": "On compounds other than oxides and halides in our tests, it missed measured formation enthalpies by 0.06 eV per atom and volumes by 1.6% on average. Its competing phases and elements may have used any of our builds. Put on one zero, their energies agreed within 0.13 meV per atom in nine of ten, but about one magnetic run in fifty ended in another state."}, "notes": ["A learned potential took the relaxation's first steps, and DFT finished it. No distortion of lower symmetry was looked for, except any that an order of spins or orbitals brings, so the crystal may be unstable against one.", "The hull is built from a list of measured and predicted phases of these elements, in the same method. Most of those were relaxed by a learned potential and then loosely by DFT, which in a few left the potential's cell as it was.", "In our tests the cohesive energies of 22 transition metals missed by 0.4 eV per atom on average, and a compound carries its elements' errors in proportion.", "The formation energy is relative to fcc Pd (ferromagnetic in r²SCAN, unlike the real metal; the moments lower that metal by about 10 meV per Pd atom) and N₂ molecules.", "The relaxed crystal is itself among the listed phases, one from the Materials Project."], "caution": "Some of these results are doubtful; see the notes after them.", "values": {"formation_energy_eV_per_atom": 0.422, "energy_above_hull_meV_per_atom": 433, "cohesive_energy_eV_per_atom": 4.14, "band_gap_eV": 0.0, "states_at_fermi_level_per_eV_per_atom": 0.04, "unenhanced_sommerfeld_coefficient_mJ_per_K2_per_mol_of_atoms": 0.09, "density_g_per_cm3": 7.02, "volume_Å3_per_atom": 10.61, "magnetic_order": "none", "dimensions_of_bonding": 3, "is_polar": false, "nearest_neighbours_Å": {"N–N": 1.21, "Pd–N": 2.22}, "neighbours": {"Pd": "6 N at 2.22 Å [PdN₆ octahedron; 6 more N at 2.91 Å]", "N": "1 N at 1.21 Å and 3 Pd at 2.22 Å"}, "shortest_distances_of_other_pairs_Å": {"Pd–Pd": 3.56}, "lowest_mixture_of_other_formulas": [{"formula": "N2", "space_group": "Pa-3", "share_of_atoms": 0.667, "formation_energy_eV_per_atom": -0.016, "structure_is_from": "the Materials Project"}, {"formula": "Pd", "share_of_atoms": 0.333}], "energy_above_that_mixture_meV_per_atom": 433}, "structure": {"cell": {"a": 5.03}, "sites": [["Pd", "4a", 0, 0, 0], ["N", "8c", 0.4304, 0.4304, 0.4304]], "relaxed_in": "r²SCAN", "before_relaxation": {"source": "a calculated one from the Materials Cloud three-dimensional crystals database, as copied in the data set Massive Atomic Diversity", "space_group": "Pa-3", "cell": {"a": 4.886}, "sites": [["Pd", "4a", 0, 0, 0], ["N", "8c", 0.4252, 0.4252, 0.4252]]}}, "notes_on_the_results": {"notes": ["The states at the Fermi level are averaged over about 0.1 eV. Its bands overlap so little that this average may be what gives it most of them, so they and the Sommerfeld coefficient are only rough.", "Through its 6 N, Pd shares corners with 12 Pd (Pd–N–Pd 106°).", "Another structure of this formula, one from the Materials Project in space group Immm, lies 69 meV per atom below the crystal. That structure has a formation energy of 0.353 eV per atom and 16.9 Å³ per atom, and is listed with 3 atoms in its primitive cell. On its own mesh of k-points, that structure's gap is zero in r²SCAN.", "No moments survive from a start with parallel spins.", "Any gap is under 0.05 eV, as the valence and conduction bands touch or nearly do. They are at most 0.01 eV apart.", "Its bands, in r²SCAN, touch or overlap only slightly, and that functional can close a real gap."]}, "run_times": {"relaxation_and_ground_state": ["r²SCAN single point, 4 runs (12 atoms): from 5 s (5×5×5 k-mesh, light settings) to 9 s (432 k-points) on 4 vCPUs (AMD EPYC), summing to 28 s.", "r²SCAN relaxation (12 atoms, 128 k-points, 5 steps): 9 s on 4 vCPUs (AMD EPYC).", "r²SCAN relaxation (12 atoms, 432 k-points, 5 steps): 6 s on 16 vCPUs (AMD EPYC).", "r²SCAN single point with band energies, 5 runs (12 atoms, 250 k-points): from 6 s (bands at 37 k-points) to 12 s (bands at 61 k-points) on 4 vCPUs (AMD EPYC), summing to 39 s.", "r²SCAN single point with band energies (12 atoms, 250 k-points, bands at 364 k-points): 9 s on 16 vCPUs (AMD EPYC).", "Together these used 9.1 vCPU-minutes."]}}